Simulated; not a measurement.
{"formula": "Pd2InGa5", "space_group": "Immm", "property": "orbital make-up of the electronic states", "method": {"name": "r²SCAN, with Löwdin's projections of the states", "program": "our DFT code", "known_error": "In our tests on 61 crystals, our DFT code and VASP agreed within 0.05 eV on a centre and 1 point on a share nine times in ten, but another choice of orbitals often changes a share by 10 to 60% of itself, and typically moves a centre by 0.1 eV, or by 0.3 for an early metal's d and 0.7 for a metal's p."}, "notes": ["Our DFT code projects the states on free atoms' orbitals, made orthogonal by Löwdin's method, and our own script averages over energy, so counts and shares are approximate.", "A shell's centre is the mean energy of the middle 80% of its filled states, over all its element's atoms, and its marks are the means around their 10% and 90% points. Its count includes its share of the bonds, so a formally empty shell has one too.", "Energies are from the Fermi level, and states are counted down to −12 eV, or −17 for In 5s, In 5p, Ga 4s and Ga 4p. A shell may have gaps between its marks, so its centre is a mean and needn't be a level. Weight in a distant band can pull a mark far out, and the centre too.", "Densities of states are of both spins, and are converged to about 5%, except beside narrow peaks and in dips. Those at the Fermi level are averaged over about 0.1 eV, so beside a steep edge they take in its tail.", "The rest of the states lies in shells that aren't named, such as most elements' outer s, or in no orbital, as between the atoms. Most metals' empty p shells aren't projected on, so their neighbours' counts and shares take in part of that weight.", "These states are calculated without spin–orbit coupling, which would split In 5p."], "structure": {"cell": {"a": 3.743, "b": 8.148, "c": 9.154}, "sites": [["Pd", "4i", 0, 0, 0.2262], ["In", "2b", 0, 0.5, 0.5], ["Ga", "2c", 0.5, 0.5, 0], ["Ga", "8l", 0, 0.3089, 0.15]], "relaxed_in": "r²SCAN", "starting_structure": "a calculated one from the Alexandria database"}, "values": {"filled_shells": {"Pd 4d": {"electrons_per_atom": 9.2, "centre_eV": -3.99, "lower_mark_eV": -5.6, "upper_mark_eV": -2.3}, "In 5s": {"electrons_per_atom": 1.2, "centre_eV": -5.02, "lower_mark_eV": -7.7, "upper_mark_eV": -1.1}, "In 5p": {"electrons_per_atom": 1.6, "centre_eV": -3.43, "lower_mark_eV": -8.4, "upper_mark_eV": -0.5}, "Ga 4s": {"electrons_per_atom": 1.1, "centre_eV": -6.35, "lower_mark_eV": -10.2, "upper_mark_eV": -1.3}, "Ga 4p": {"electrons_per_atom": 2.0, "centre_eV": -4.15, "lower_mark_eV": -8.9, "upper_mark_eV": -0.8}}, "states_at_the_fermi_level_per_eV_per_atom": 0.33, "mean_states_per_eV_per_atom_in_ranges_from_the_fermi_level": {"−1.5 to 0 eV": 0.35, "−0.3 to 0 eV": 0.35, "0 to 0.3 eV": 0.32, "0 to 1.5 eV": 0.34}, "shares_at_the_fermi_level_percent": {"Ga 4p": 47, "Ga 4s": 19, "Pd 4d": 15, "In 5p": 11, "In 5s": 5, "the rest": 4}, "states_at_the_fermi_level_per_eV_per_atom_of_its_element": {"Pd 4d": 0.19, "In 5s": 0.12, "In 5p": 0.28, "Ga 4s": 0.099, "Ga 4p": 0.25}}, "ground_state": {"method": "r²SCAN", "program": "our DFT code", "energy_above_hull_meV_per_atom": 60, "magnetic_order": "none"}, "notes_on_the_results": {"notes": ["Within 1.5 eV of the Fermi level the density of states, per eV and atom and averaged over about 0.1 eV, is highest (0.40) at +1.05 eV. Within 1.5 eV of the Fermi level it is lowest (0.30) at +0.55 eV."]}, "run_times": {"this_property": ["Our DFT code, r²SCAN single point with density of states (8 atoms, 10×10×10 k-mesh, 19×19×19 k-mesh for the density of states): 48 s on 16 vCPUs (AMD EPYC)."]}}